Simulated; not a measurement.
{"formula": "LuPd2In", "space_group": "Fm-3m", "property": "Bader charges", "method": {"name": "r²SCAN, with Bader's analysis of the density", "program": "our DFT code", "known_error": "In our tests on over 100 crystals, our DFT code's and VASP's mean charges of an element differed by 0.01 e in the median, and by about 0.3 e at most, in perchlorates, where our DFT code's match a calculation with all the electrons."}, "notes": ["A Bader charge is not an oxidation state: in a salt it's usually smaller, and in an alloy it also counts how the atoms share the space.", "Our own script averages the atoms' charges, and gives any maximum of the density on a bond between two like atoms of a non-metal or metalloid to those atoms.", "Electrons between the atoms, as in an electride, count as an atom's unless the density has a maximum there."], "caution": "The crystal's structure or ground state is in some doubt; see the notes after the results.", "values": {"mean_charges_e": {"Lu": 1.69, "Pd": -0.98, "In": 0.27}, "mean_basin_volumes_Å3": {"Lu": 13.7, "Pd": 20.9, "In": 18.5}}, "structure": {"cell": {"a": 6.663}, "sites": [["Lu", "4a", 0, 0, 0], ["Pd", "8c", 0.25, 0.25, 0.25], ["In", "4b", 0.5, 0.5, 0.5]], "relaxed_in": "r²SCAN", "starting_structure": "a calculated one from the Materials Project"}, "ground_state": {"method": "r²SCAN", "program": "our DFT code", "energy_above_hull_meV_per_atom": 0, "magnetic_order": "none"}, "notes_on_the_results": {"notes": ["The remaining notes are on the crystal's structure and ground state.", "Learned potentials relaxed some other structures of this formula and put them higher, and DFT didn't calculate them, so one may still be lower."]}, "run_times": {"this_property": ["Our DFT code, r²SCAN single point with Bader charges (4 atoms, 14×14×14 k-mesh): 12 s on 4 vCPUs (AMD EPYC)."]}}